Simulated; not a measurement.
{"formula": "CrBe12", "space_group": "I4/mmm", "property": "phonon spectrum", "method": {"name": "harmonic phonons by finite displacements in r²SCAN", "program": "The DFT code for the forces and phonopy 4.13 for the interpolation, with our own scripts for the force constants and sums", "known_error": "In our tests on crystals that r²SCAN makes magnetic metals, the highest optical frequency at Γ, without any longitudinal shift, was typically 4% from the measured one and at worst 19% (12 crystals), but it gave a stable ferromagnet (hcp Co) a large imaginary mode in two programs."}, "notes": ["The force constants are from frozen waves at 8 distinct wavevectors, on a superlattice that is at least 14 Å across.", "The electrons are smeared by 0.15 eV, which weakens any anomaly that comes from the Fermi surface.", "The sums over the modes are given whether or not the crystal survives to each temperature, and leave out anharmonicity, thermal expansion, the electrons' part and the spins' part.", "The k-points can move a metal's low modes far: in our tests a denser mesh raised one by half in one metal, and made a large imaginary one real in another.", "An instability that the Fermi surface causes between the calculated wavevectors could be missed, as could a weak one to a uniform strain.", "The Debye temperature is that of a Debye spectrum with the same mean frequency, and can lie far from the usual one, which rests on the sound waves.", "The dispersion's lines are in the reciprocal axes of the conventional cell, and run from Γ up to the wave that doubles the primitive cell. A point with * is interpolated, which is least sure for the lowest branches, and can make a real mode imaginary.", "Wavevectors q are in the reciprocal axes of the conventional cell. After ≡ comes the shortest equivalent one.", "The remaining notes are on the crystal's structure and ground state.", "r²SCAN puts the magnetic metals Cr, Fe and Co too low in energy beside many of their compounds, so one that has been made can seem unstable, most of all where that element is among its competing phases.", "r²SCAN can give a metal moments that are too large, or that the real one lacks, and can choose the wrong order."], "structure": {"cell": {"a": 7.229, "c": 4.118}, "sites": [["Cr", "2a", 0, 0, 0], ["Be", "8f", 0.25, 0.25, 0.25], ["Be", "8i", 0.349, 0, 0], ["Be", "8j", 0.2871, 0.5, 0]], "relaxed_in": "r²SCAN", "starting_structure": "a calculated one from the Materials Project"}, "values": {"has_imaginary_modes": false, "highest_frequency_cm-1": 906, "optical_frequencies_at_gamma_cm-1": [257, 257, 258, 300, 334, 356, 356, 362, 396, 396, 397, 462, 462, 482, 503, 525, 527, 534, 534, 539, 539, 542, 572, 576, 580, 613, 614, 631, 631, 682, 700, 740, 751, 751, 889, 889], "frequencies_at_zone_boundary_cm-1": {"q = (1/2, 1/2, 0)": [179, 196, 213, 233, 257, 266, 323, 330, 361, 364, 366, 377, 401, 406, 412, 440, 466, 476, 497, 504, 510, 518, 526, 565, 565, 572, 596, 608, 621, 643, 645, 692, 694, 694, 726, 728, 751, 873, 879], "q = (1/2, 0, 1/2)": [204, 210, 231, 265, 302, 315, 352, 369, 378, 379, 385, 391, 398, 422, 438, 457, 473, 474, 483, 489, 530, 532, 554, 557, 562, 582, 582, 594, 609, 615, 620, 658, 672, 687, 722, 732, 779, 797, 830], "q = (0, 0, 1) ≡ (1, 0, 0)": [216, 216, 220, 220, 229, 263, 274, 312, 347, 394, 394, 394, 411, 411, 459, 459, 459, 472, 472, 530, 536, 540, 540, 540, 552, 586, 589, 609, 609, 616, 618, 677, 677, 705, 705, 720, 761, 826, 906]}, "dispersion_cm-1": {"(ζ, 0, 0)": {"ζ = 0": [0, 0, 0, 257, 257, 258, 300, 334, 356, 356, 362, 396, 396, 397, 462, 462, 482, 503, 525, 527, 534, 534, 539, 539, 542, 572, 576, 580, 613, 614, 631, 631, 682, 700, 740, 751, 751, 889, 889], "ζ = 1/2*": [153, 158, 199, 245, 255, 271, 288, 323, 345, 370, 370, 402, 407, 407, 417, 462, 471, 485, 490, 512, 523, 524, 534, 546, 570, 573, 589, 594, 615, 626, 659, 660, 671, 718, 721, 726, 755, 862, 894], "ζ = 1": [216, 216, 220, 220, 229, 263, 274, 312, 347, 394, 394, 394, 411, 411, 459, 459, 459, 472, 472, 530, 536, 540, 540, 540, 552, 586, 589, 609, 609, 616, 618, 677, 677, 705, 705, 720, 761, 826, 906]}, "(ζ, ζ, 0)": {"ζ = 0": [0, 0, 0, 257, 257, 258, 300, 334, 356, 356, 362, 396, 396, 397, 462, 462, 482, 503, 525, 527, 534, 534, 539, 539, 542, 572, 576, 580, 613, 614, 631, 631, 682, 700, 740, 751, 751, 889, 889], "ζ = 1/4*": [119, 133, 164, 248, 252, 269, 300, 307, 330, 362, 391, 396, 402, 402, 450, 458, 485, 486, 487, 518, 519, 524, 533, 540, 554, 578, 586, 604, 611, 625, 645, 664, 671, 716, 726, 740, 750, 882, 885], "ζ = 1/2": [179, 196, 213, 233, 257, 266, 323, 330, 361, 364, 366, 377, 401, 406, 412, 440, 466, 476, 497, 504, 510, 518, 526, 565, 565, 572, 596, 608, 621, 643, 645, 692, 694, 694, 726, 728, 751, 873, 879]}, "(0, 0, ζ)": {"ζ = 0": [0, 0, 0, 257, 257, 258, 300, 334, 356, 356, 362, 396, 396, 397, 462, 462, 482, 503, 525, 527, 534, 534, 539, 539, 542, 572, 576, 580, 613, 614, 631, 631, 682, 700, 740, 751, 751, 889, 889], "ζ = 1/2*": [209, 209, 230, 250, 311, 311, 353, 370, 370, 390, 390, 392, 398, 404, 407, 465, 465, 474, 474, 512, 534, 542, 561, 567, 580, 580, 585, 592, 596, 596, 618, 663, 700, 700, 713, 741, 788, 788, 821], "ζ = 1": [216, 216, 220, 220, 229, 263, 274, 312, 347, 394, 394, 394, 411, 411, 459, 459, 459, 472, 472, 530, 536, 540, 540, 540, 552, 586, 589, 609, 609, 616, 618, 677, 677, 705, 705, 720, 761, 826, 906]}}, "density_of_states": {"bin_width_cm-1": 50, "percent_of_modes": [0, 0, 0, 2, 5, 6, 5, 12, 6, 12, 9, 13, 7, 7, 6, 3, 2, 2, 0]}, "mean_frequency_cm-1": 501, "mean_frequency_by_element_cm-1": {"Cr": 220, "Be": 524}, "debye_temperature_of_the_mean_frequency_K": 961, "widest_gap_cm-1": 0, "zero_point_energy_meV_per_atom": 93.1, "vibrational_free_energy_meV_per_atom": {"50 K": 93, "100 K": 93, "200 K": 90, "298 K": 82, "600 K": 28, "1000 K": -97}, "vibrational_entropy_J_per_K_mol_atoms": {"50 K": 0.1, "100 K": 0.9, "200 K": 5.1, "298 K": 10.3, "600 K": 23.7, "1000 K": 35.5}, "isochoric_heat_capacity_J_per_K_mol_atoms": {"50 K": 0.3, "100 K": 2.7, "200 K": 10.2, "298 K": 15.7, "600 K": 21.9, "1000 K": 23.8}, "isochoric_specific_heat_at_298_K_J_per_g_K": 1.27, "mean_on_site_force_constant_N_per_m": {"Cr": 157, "Be": 159}, "rms_displacement_along_one_axis_at_298_K_Å": {"Cr": 0.06, "Be": 0.075}, "rms_displacement_along_one_axis_at_0_K_Å": {"Cr": 0.039, "Be": 0.063}, "rms_displacement_by_axis_at_298_K_Å": {"Cr": {"c": 0.057, "perpendicular to c": 0.061}, "Be": {"c": 0.077, "perpendicular to c": 0.074}}}, "ground_state": {"method": "r²SCAN", "program": "dft", "energy_above_hull_meV_per_atom": 7, "magnetic_order": "ferromagnetic"}, "notes_on_the_results": {"notes": ["The zone's boundary is listed only where a wave doubles the cell. The softest mode there has 71% of its kinetic energy on Be and 29% on Cr, and moves the atoms mostly along c. Be moves furthest.", "The spectrum has no gap wider than 6 cm⁻¹.", "The forces are those of its calculated ferromagnetic order at 0 K."]}, "run_times": {"this_property": ["r²SCAN single point, 63 runs (spin-polarised): from 13 s (13 atoms, 864 k-points) to 8.1 min (78 atoms, 144 k-points) on 16 vCPUs, summing to 3.0 h.", "phonopy, phonon spectrum and thermal properties from given force constants (13 atoms): 2 s on 4 vCPUs (AMD EPYC).", "phonopy, phonon density of states from given force constants (13 atoms): 2 s on 4 vCPUs (AMD EPYC).", "phonopy, phonon dispersion from given force constants (13 atoms): 2 s on 4 vCPUs (AMD EPYC).", "Together these used 48 vCPU-hours."]}}